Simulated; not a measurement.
{"series": "Exchange of X in SnX4 with HF, in the gas", "what_changes": "the ligand X", "about": "These values are gathered from the members' own records, and the series may have further members that aren't given here. A pair of members is compared in the methods that have both. The methods disagree on it if two put it in opposite orders, each by more than any stated margin, and it's otherwise too close to tell if one is within that margin. Signs are counted likewise. A percentage is null where the mean size is within the margin. Agreement between methods doesn't show that they're right.", "quantities": [{"quantity": "the reaction's enthalpy at 298 K, in kJ/mol", "methods_and_checks": ["Single points, in Gaussian bases, on PBE0-D3(BJ) structures, with shared vibrational and spin–orbit terms. CCSD(T) is in a triple-zeta basis, with MP2's correction to quadruple zeta. A member may never have been made. The check that follows covers only the members that are marked as within it. On 30 measured exchange enthalpies (nearly all the mean, per ligand, of replacing all of a centre's halides, methyls or hydrides with HF or water), ωB97M-V is off by a mean of 5 kJ/mol (11%), and passes the marks that were set beforehand."], "members": [{"member": "SnMe4 (X = Me)", "ωB97M-V": -101.3, "PBE0-D3(BJ)": -95.7, "r²SCAN-D4": -111.4, "ωB97M(2)": -101.0, "CCSD(T)": -93.6}, {"member": "SnEt4 (X = Et)", "ωB97M-V": -103.8, "PBE0-D3(BJ)": -98.7, "r²SCAN-D4": -115.4, "ωB97M(2)": -103.6, "CCSD(T)": -95.1}, {"member": "SnCl4 (X = Cl)", "ωB97M-V": 29.2, "PBE0-D3(BJ)": 35.5, "r²SCAN-D4": 25.0, "ωB97M(2)": 28.5, "CCSD(T)": 32.9}, {"member": "SnBr4 (X = Br)", "ωB97M-V": 42.6, "PBE0-D3(BJ)": 52.1, "r²SCAN-D4": 38.4, "ωB97M(2)": 45.2, "CCSD(T)": 49.1}, {"member": "SnI4 (X = I)", "ωB97M-V": 50.2, "PBE0-D3(BJ)": 63.2, "r²SCAN-D4": 44.9, "ωB97M(2)": 55.0, "CCSD(T)": 59.1}, {"member": "Sn(NMe2)4 (X = NMe2, dimethylamido)", "ωB97M-V": -65.3, "PBE0-D3(BJ)": -63.4, "r²SCAN-D4": -73.6, "ωB97M(2)": -63.8, "CCSD(T)": -55.3}, {"member": "Sn(NEtMe)4 (X = NEtMe, ethylmethylamido)", "ωB97M-V": -72.7, "PBE0-D3(BJ)": -71.5, "r²SCAN-D4": -83.4, "ωB97M(2)": -72.2}, {"member": "Sn(NEt2)4 (X = NEt2, diethylamido)", "ωB97M-V": -75.9, "PBE0-D3(BJ)": -75.8, "r²SCAN-D4": -88.4, "ωB97M(2)": -75.9}, {"member": "Sn(OMe)4 (X = OMe, methoxo)", "ωB97M-V": -33.8, "PBE0-D3(BJ)": -32.6, "r²SCAN-D4": -36.5, "ωB97M(2)": -31.3, "CCSD(T)": -25.8}, {"member": "Sn(OEt)4 (X = OEt, ethoxo)", "ωB97M-V": -28.7, "PBE0-D3(BJ)": -27.6, "r²SCAN-D4": -32.3, "ωB97M(2)": -26.4, "CCSD(T)": -20.3}, {"member": "Sn(OiPr)4 (X = OiPr, isopropoxo)", "ωB97M-V": -24.1, "PBE0-D3(BJ)": -24.7, "r²SCAN-D4": -30.6, "ωB97M(2)": -24.4}, {"member": "Sn(OtBu)4 (X = OtBu, tert-butoxo)", "ωB97M-V": -22.2, "PBE0-D3(BJ)": -23.8, "r²SCAN-D4": -30.0, "ωB97M(2)": -22.0}], "agreement": {"margin": 4.0, "all methods": {"on_each_member's_sign": {"agree": 12, "disagree": 0}, "on_each_pair's_order": {"agree": 61, "disagree": 0, "too_close_to_tell": 5}}, "PBE0-D3(BJ) against ωB97M-V": {"on_each_member's_sign": {"agree": 12, "disagree": 0}, "on_each_pair's_order": {"agree": 61, "disagree": 0, "too_close_to_tell": 5}, "mean_difference": 3.57, "mean_absolute_difference_as_percent_of_the_mean_size": 7.3, "mean_absolute_difference_in_changes_between_members_as_percent_of_their_mean_size": 8.0}, "r²SCAN-D4 against ωB97M-V": {"on_each_member's_sign": {"agree": 12, "disagree": 0}, "on_each_pair's_order": {"agree": 61, "disagree": 0, "too_close_to_tell": 5}, "mean_difference": -7.29, "mean_absolute_difference_as_percent_of_the_mean_size": 13.5, "mean_absolute_difference_in_changes_between_members_as_percent_of_their_mean_size": 6.5}, "ωB97M(2) against ωB97M-V": {"on_each_member's_sign": {"agree": 12, "disagree": 0}, "on_each_pair's_order": {"agree": 62, "disagree": 0, "too_close_to_tell": 4}, "mean_difference": 1.16, "mean_absolute_difference_as_percent_of_the_mean_size": 2.4, "mean_absolute_difference_in_changes_between_members_as_percent_of_their_mean_size": 2.9}, "CCSD(T) against ωB97M-V": {"on_each_member's_sign": {"agree": 8, "disagree": 0}, "on_each_pair's_order": {"agree": 27, "disagree": 0, "too_close_to_tell": 1}, "mean_difference": 7.74, "mean_absolute_difference_as_percent_of_the_mean_size": 13.6, "mean_absolute_difference_in_changes_between_members_as_percent_of_their_mean_size": 2.9}}}, {"quantity": "the saddle point's enthalpy over the separate reactants at 298 K, in kJ/mol", "methods_and_checks": ["Single points, in Gaussian bases, on PBE0-D3(BJ) structures, with shared vibrational and spin–orbit terms. CCSD(T) is in a triple-zeta basis, with MP2's correction to quadruple zeta. A member may never have been made. The check that follows covers only the members that are marked as within it. A check on 9 measured activation energies (of β-hydride elimination from alkyls of B, Al and Ga, and of the decay of SiH4, Si2H6 and GeH4) missed its marks, as only 5 gave a saddle in PBE0. With ωB97M-V added for such saddles, 9 of the same cases give one, and ωB97M-V is off by a mean of 10 kJ/mol (6.3%), and most on Si2H6, whose saddle lies under its products. Its changes between like molecules are 83% off, and too few are clear for a verdict. Any complex of the two reactants isn't calculated here. Where a Lewis acid meets a base such as NH3 or H2O, the barrier from their complex can be higher by 100 kJ/mol or more."], "members": [{"member": "SnMe4 (X = Me)", "ωB97M-V": 83.5, "PBE0-D3(BJ)": 78.8, "r²SCAN-D4": 61.4, "ωB97M(2)": 90.3, "CCSD(T)": 97.3}, {"member": "SnEt4 (X = Et)", "ωB97M-V": 80.0, "PBE0-D3(BJ)": 75.2, "r²SCAN-D4": 57.4, "ωB97M(2)": 86.8, "CCSD(T)": 93.8}, {"member": "SnCl4 (X = Cl)", "ωB97M-V": 58.7, "PBE0-D3(BJ)": 55.5, "r²SCAN-D4": 38.9, "ωB97M(2)": 63.7, "CCSD(T)": 70.3}, {"member": "SnBr4 (X = Br)", "ωB97M-V": 73.2, "PBE0-D3(BJ)": 70.7, "r²SCAN-D4": 53.7, "ωB97M(2)": 78.9, "CCSD(T)": 83.9}, {"member": "SnI4 (X = I)", "ωB97M-V": 87.5, "PBE0-D3(BJ)": 85.4, "r²SCAN-D4": 68.6, "ωB97M(2)": 94.0, "CCSD(T)": 99.0}, {"member": "Sn(NMe2)4 (X = NMe2, dimethylamido)", "note": "The saddle lies below the separate reactants, which first bind to each other.", "ωB97M-V": -55.1, "PBE0-D3(BJ)": -59.1, "r²SCAN-D4": -68.4, "ωB97M(2)": -52.7, "CCSD(T)": -48.4}, {"member": "Sn(NEtMe)4 (X = NEtMe, ethylmethylamido)", "note": "The saddle lies below the separate reactants, which first bind to each other.", "ωB97M-V": -54.8, "PBE0-D3(BJ)": -59.2, "r²SCAN-D4": -69.5, "ωB97M(2)": -53.7}, {"member": "Sn(NEt2)4 (X = NEt2, diethylamido)", "note": "The saddle lies below the separate reactants, which first bind to each other.", "ωB97M-V": -53.0, "PBE0-D3(BJ)": -55.3, "r²SCAN-D4": -66.1, "ωB97M(2)": -50.2}, {"member": "Sn(OMe)4 (X = OMe, methoxo)", "note": "The saddle lies below the separate reactants, which first bind to each other. In enthalpy the saddle lies below the separate products, so parting those takes more than this barrier.", "ωB97M-V": -38.5, "PBE0-D3(BJ)": -39.3, "r²SCAN-D4": -52.1, "ωB97M(2)": -34.1, "CCSD(T)": -30.5}, {"member": "Sn(OEt)4 (X = OEt, ethoxo)", "note": "The saddle lies below the separate reactants, which first bind to each other. In enthalpy the saddle lies below the separate products, so parting those takes more than this barrier.", "ωB97M-V": -35.9, "PBE0-D3(BJ)": -36.0, "r²SCAN-D4": -48.4, "ωB97M(2)": -31.0, "CCSD(T)": -27.5}, {"member": "Sn(OiPr)4 (X = OiPr, isopropoxo)", "note": "The saddle lies below the separate reactants, which first bind to each other. In enthalpy the saddle lies below the separate products, so parting those takes more than this barrier.", "ωB97M-V": -30.6, "PBE0-D3(BJ)": -31.3, "r²SCAN-D4": -44.3, "ωB97M(2)": -28.7}, {"member": "Sn(OtBu)4 (X = OtBu, tert-butoxo)", "note": "The saddle lies below the separate reactants, which first bind to each other. In enthalpy the saddle lies below the separate products, so parting those takes more than this barrier.", "ωB97M-V": -24.1, "PBE0-D3(BJ)": -24.7, "r²SCAN-D4": -37.5, "ωB97M(2)": -18.7}], "agreement": {"margin": 4.0, "all methods": {"on_each_member's_sign": {"agree": 12, "disagree": 0}, "on_each_pair's_order": {"agree": 58, "disagree": 0, "too_close_to_tell": 8}}, "PBE0-D3(BJ) against ωB97M-V": {"on_each_member's_sign": {"agree": 12, "disagree": 0}, "on_each_pair's_order": {"agree": 60, "disagree": 0, "too_close_to_tell": 6}, "mean_difference": -2.52, "mean_absolute_difference_as_percent_of_the_mean_size": 4.5, "mean_absolute_difference_in_changes_between_members_as_percent_of_their_mean_size": 2.9}, "r²SCAN-D4 against ωB97M-V": {"on_each_member's_sign": {"agree": 12, "disagree": 0}, "on_each_pair's_order": {"agree": 59, "disagree": 0, "too_close_to_tell": 7}, "mean_difference": -16.4, "mean_absolute_difference_as_percent_of_the_mean_size": 29.2, "mean_absolute_difference_in_changes_between_members_as_percent_of_their_mean_size": 6.2}, "ωB97M(2) against ωB97M-V": {"on_each_member's_sign": {"agree": 12, "disagree": 0}, "on_each_pair's_order": {"agree": 59, "disagree": 0, "too_close_to_tell": 7}, "mean_difference": 4.47, "mean_absolute_difference_as_percent_of_the_mean_size": 8.0, "mean_absolute_difference_in_changes_between_members_as_percent_of_their_mean_size": 3.3}, "CCSD(T) against ωB97M-V": {"on_each_member's_sign": {"agree": 8, "disagree": 0}, "on_each_pair's_order": {"agree": 25, "disagree": 0, "too_close_to_tell": 3}, "mean_difference": 10.6, "mean_absolute_difference_as_percent_of_the_mean_size": 16.5, "mean_absolute_difference_in_changes_between_members_as_percent_of_their_mean_size": 4.5}}}]}